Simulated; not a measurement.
{"formula": "ZrTi5Co6", "space_group": "Cmmm", "property": "relaxed structure and formation energy", "method": {"name": "r²SCAN", "program": "dft", "known_error": "On magnetic metals in our tests, it missed measured formation enthalpies by 0.08 eV per atom and volumes by 2% on average. Its competing phases and elements may have used any of our builds. Put on one zero, their energies agreed within 0.13 meV per atom in nine of ten, but about one magnetic run in fifty ended in another state."}, "notes": ["A learned potential took the relaxation's first steps, and DFT finished it. No distortion of lower symmetry was looked for, except any that an order of spins or orbitals brings, so the crystal may be unstable against one.", "The hull is built from a list of measured and predicted phases of these elements, in the same method. Most of those were relaxed by a learned potential and then loosely by DFT, which in a few left the potential's cell as it was.", "In our tests the cohesive energies of 22 transition metals missed by 0.4 eV per atom on average, and a compound carries its elements' errors in proportion.", "The states at the Fermi level are averaged over about 0.1 eV.", "A label such as Ti1 counts that element's sites, in the structure's order.", "The formation energy is relative to ω-Zr (lower in r²SCAN than its usual form), ω-Ti (lower in r²SCAN than its usual form) and ferromagnetic fcc Co (lower in r²SCAN than its usual form).", "Our list of phases has no other structure of this formula, so none was compared.", "r²SCAN puts the magnetic metals Cr, Fe and Co too low in energy beside many of their compounds, so one that has been made can seem unstable, most of all where that element is among its competing phases. In our tests, the formation energies of CoSb, Co₂P, Zr₂Co, HfCo₂, FeGe, FeSi and Cr₃Si lay about 0.1 to 0.2 eV per atom above measured ones, but those of Pt's alloys with Cr or Fe (CrPt₃, FePt, FePt₃ and Fe₃Pt) lay about as far below.", "r²SCAN can give a metal moments that are too large, or that the real one lacks, and can choose the wrong order."], "structure": {"cell": {"a": 4.276, "b": 12.845, "c": 6.067}, "sites": [["Zr", "2a", 0, 0, 0], ["Ti", "2d", 0, 0, 0.5], ["Ti", "4i", 0, 0.3298, 0], ["Ti", "4j", 0, 0.3337, 0.5], ["Co", "4l", 0, 0.5, 0.2617], ["Co", "8n", 0, 0.1706, 0.2559]], "relaxed_in": "r²SCAN", "before_relaxation": {"source": "a calculated one from the Alexandria database", "space_group": "Cmmm", "cell": {"a": 4.213, "b": 12.655, "c": 6.174}, "sites": [["Zr", "2a", 0, 0, 0], ["Ti", "2d", 0, 0, 0.5], ["Ti", "4i", 0, 0.3287, 0], ["Ti", "4j", 0, 0.3334, 0.5], ["Co", "4l", 0, 0.5, 0.2673], ["Co", "8n", 0, 0.1711, 0.2605]]}}, "values": {"formation_energy_eV_per_atom": -0.37, "energy_above_hull_meV_per_atom": 23, "cohesive_energy_eV_per_atom": 5.16, "band_gap_eV": 0.0, "states_at_fermi_level_per_eV_per_atom": 0.57, "unenhanced_sommerfeld_coefficient_mJ_per_K2_per_mol_of_atoms": 1.34, "density_g_per_cm3": 6.82, "volume_Å3_per_atom": 13.89, "magnetic_order": "ferromagnetic", "kind_of_order_is_decided_in_this_method": true, "net_moment_μB_per_formula_unit": 5.46, "dimensions_of_bonding": 3, "is_polar": false, "nearest_neighbours_Å": {"Ti–Co": 2.57, "Zr–Co": 2.66}, "neighbours": {"Zr": "8 Co (4 at 2.66 and 4 at 2.69 Å) and 6 Ti (2 at 3.03 and 4 at 3.06 Å)", "Ti1": "8 Co (4 at 2.58 and 4 at 2.64 Å), 4 Ti at 3.02 Å and 2 Zr at 3.03 Å", "Ti2": "8 Co (2 at 2.57, 4 at 2.64 and 2 at 2.70 Å), 4 Ti (2 at 2.96 and 2 at 3.03 Å) and 2 Zr at 3.06 Å", "Ti3": "8 Co (2 at 2.57, 2 at 2.58 and 4 at 2.60 Å) and 6 Ti (2 at 3.02 and 4 at 3.03 Å)", "Co1": "6 Ti (4 at 2.58 and 2 at 2.70 Å), 2 Zr at 2.66 Å and 5 Co (1 at 2.89 and 4 at 3.06 Å)", "Co2": "7 Ti (2 at 2.57, 2 at 2.60 and 3 at 2.64 Å), 1 Zr at 2.69 Å and 6 Co (3 at 2.96, 2 at 3.06 and 1 at 3.11 Å)"}, "lowest_mixture_of_other_formulas": [{"formula": "TiCo", "space_group": "Pm-3m", "share_of_atoms": 0.833, "formation_energy_eV_per_atom": -0.408, "structure_is_from": "the Materials Project"}, {"formula": "ZrCo", "space_group": "Pm-3m", "share_of_atoms": 0.167, "formation_energy_eV_per_atom": -0.318, "structure_is_from": "the Materials Project"}], "energy_above_that_mixture_meV_per_atom": 23}, "run_times": {"relaxation_and_ground_state": ["The learned potential PET-OMat, first guess at the structure, which DFT may not use (12 atoms): 14 s on 4 vCPUs (AMD EPYC).", "r²SCAN single point, 7 runs (12 atoms): from 20 s (192 k-points, light settings) to 55 s (192 k-points, spin-polarised, light settings) on 4 vCPUs (Intel Xeon), summing to 4.6 min.", "r²SCAN single point, 25 runs (spin-polarised): from 11 s (24 atoms, 96 k-points, light settings) to 1.7 min (24 atoms, 288 k-points) on 16 vCPUs, summing to 12 min.", "r²SCAN relaxation, 7 runs (spin-polarised): from 15 s (12 atoms, 216 k-points, 5 steps) to 2.5 min (24 atoms, 135 k-points, 7 steps) on 16 vCPUs, summing to 6.5 min.", "r²SCAN single point with band energies (12 atoms, 576 k-points, bands at 238 k-points, spin-polarised): 24 s on 16 vCPUs (AMD EPYC).", "Together these used 5.4 vCPU-hours."]}}